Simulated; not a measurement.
{"formula": "GeSi", "space_group": "P-3m1", "property": "spin–orbit splittings at the band edges", "method": {"name": "r²SCAN with spin–orbit coupling", "program": "dft", "known_error": "In our tests on 11 semiconductors with no atom heavier than tellurium, r²SCAN's split-off energies were typically 5% under the measured ones (in Carrier and Wei, arXiv:cond-mat/0403409), while its gaps are usually too narrow, and its spin splittings have had only one test against measurement (Sakano et al., arXiv:1205.3005)."}, "notes": ["The bands, and so the gap, were made self-consistent with spin–orbit coupling, with no atom moved.", "The crystal has an inversion, which with time reversal keeps every level twofold, so no band's spins are split.", "Coordinates of k are in the reciprocal axes of the conventional cell."], "caution": "The crystal's structure or ground state is in some doubt; see the notes after the results.", "values": {"r²SCAN_gap_without_the_coupling_eV": 0.4, "r²SCAN_gap_with_the_coupling_eV": 0.33, "valence_top_at": "Γ", "conduction_bottom_at": "near k = (0.38, 0, 0.33)", "valence_spin_splitting_meV": 0, "valence_spin_splitting_coefficient_α_eV_Å": 0, "conduction_spin_splitting_meV": 0, "conduction_spin_splitting_coefficient_α_eV_Å": 0}, "measured": ["Measured on Si0.5Ge0.5 (alloy, amorphous): optical gap 1.43 eV (film, hydrogenated a-Si,Ge:H, about 50 at.% Ge, magnetron sputtered, Tauc plot)."], "structure": {"cell": {"a": 3.908, "c": 6.463}, "sites": [["Ge", "2d", "1/3", "2/3", 0.0677], ["Si", "2d", "1/3", "2/3", 0.4413]], "relaxed_in": "r²SCAN", "starting_structure": "a calculated one from the Alexandria database"}, "ground_state": {"method": "r²SCAN", "program": "dft", "energy_above_hull_meV_per_atom": 27, "magnetic_order": "none"}, "notes_on_the_results": {"notes": ["Without the coupling, neither edge is a threefold level that lies clear of the other bands, so no split-off energy is given.", "The remaining notes are on the crystal's structure and ground state.", "Another structure of this formula, one from the Materials Project in space group P2_1, lies 19 meV per atom below the crystal.", "In r²SCAN, a gap as narrow as this crystal's is often half the real one, or less."]}, "run_times": {"this_property": ["r²SCAN+SOC single point with band energies (4 atoms, 240 k-points, with a search for the band edges over many further k-points): 8 s on 16 vCPUs (Intel Xeon)."]}}